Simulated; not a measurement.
{"formula": "K2SO4", "space_group": "Pnma", "property": "the optical frequencies, with the atoms that move in each", "method": {"name": "lattice dynamics at Γ, starting from the crystal as relaxed in vdW-DF2", "program": "VASP 6.6.1", "run_in": "vdW-DF2", "as_run": ["VASP calculated the vibrations at Γ from displacements in vdW-DF2, for the relaxed crystal."], "in_general": "The harmonic frequencies at the zone centre of the primitive cell are calculated in the ground state's own method and magnetic order, for a metal or an insulator. They leave out the longitudinal shift, anharmonicity and the rest of the zone, so they can't show that a crystal is stable. Against 15 or more crystals' measurements, r²SCAN's and HSE06's highest frequency was typically 2 or 3% off, more if soft. Our DFT code gives the force constants, or VASP the forces on displaced atoms, from which our own scripts take them. The scripts impose the crystal's symmetry and the acoustic sum rule, and find the modes."}, "notes": ["VASP calculated the vibrations at Γ from displacements in vdW-DF2, for the relaxed crystal."], "structure": {"cell": {"a": 7.54, "b": 5.862, "c": 10.198}, "sites": [["K", "4c", 0.0075, 0.25, 0.2046], ["K", "4c", 0.3278, 0.25, 0.9136], ["S", "4c", 0.2697, 0.25, 0.5811], ["O", "4c", 0.1964, 0.25, 0.4425], ["O", "4c", 0.4688, 0.25, 0.5791], ["O", "8d", 0.2029, 0.0393, 0.6513]], "relaxed_in": "vdW-DF2", "starting_structure": "a measured one from the Crystallography Open Database"}, "values": {"lowest_optical_vibration_at_Γ_in_cm⁻¹": 27, "highest_vibration_at_Γ_without_the_longitudinal_shift_in_cm⁻¹": 1055}, "notes_on_the_results": {"notes": ["Optical vibrations at Γ in cm⁻¹, each with the element that has the largest share of its kinetic energy: 27 (69% O), 46 (60% O), 62 (64% O), 70 (42% O), 72 (54% O), 72 (90% O), 78 (83% O), 83 (54% O), 89 (54% O), 93 (94% O), 94 (40% K), 96 (92% O), 100 (90% K), 101 (43% O), 104 (60% K), 107 (62% K), 107 (81% O), 109 (56% K), 111 (76% O), 112 (96% K), 113 (44% K), 117 (53% K), 119 (72% K), 120 (46% K), 125 (70% K), 126 (56% K), 130 (80% K), 135 (47% O), 135 (85% K), 135 (86% O), 139 (58% K), 141 (49% K), 144 (52% K), 145 (62% K), 148 (58% K), 150 (55% K), 151 (74% K), 153 (47% K), 160 (68% K), 163 (70% K), 166 (71% K), 170 (54% K), 171 (60% K), 178 (93% K), 184 (83% K), 411 (100% O), 414 (100% O), 414 (100% O), 414 (100% O), 418 (100% O), 420 (100% O), 421 (100% O), 422 (100% O), 563 (78% O), 565 (79% O), 567 (77% O), 567 (77% O), 567 (80% O), 569 (78% O), 570 (78% O), 571 (79% O), 572 (81% O), 574 (78% O), 577 (80% O), 583 (81% O), 874 (99% O), 875 (100% O), 875 (99% O), 876 (100% O), 970 (54% O), 981 (54% O), 983 (54% O), 985 (54% O), 986 (54% O), 989 (54% O), 989 (54% O), 1011 (56% O), 1033 (55% O), 1035 (54% O), 1044 (54% O), 1055 (54% O). In a polar crystal these are the transverse frequencies.", "Each element's frequency in cm⁻¹, if one of its atoms moved in every primitive cell, all in step, with the other atoms held, as a root mean square over sites and directions: K 131, S 733 and O 546. The root mean square of all the frequencies at Γ, with the three acoustic ones as zero, is 502 cm⁻¹."]}, "run_times": {"this_calculation": ["VASP, vdW-DF2 forces in one displaced cell for Γ phonons, 26 runs (28 atoms, 24 k-points): 2.9 to 48 min each on 16 vCPUs, summing to 2.5 h."]}}